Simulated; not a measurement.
{"formula": "Mg8Mn3O11", "space_group": "R-3m", "property": "a calculation that gave no result", "of": {"calculation": "magnetocrystalline anisotropy", "settings": {"functional": "r2SCAN", "self-consistent": false}}, "method": {"name": "magnetocrystalline anisotropy, for the crystal as relaxed in r²SCAN+U (U = 1.7 eV on Mn)", "program": "dft"}, "notes": ["The remaining notes are on the crystal's structure and ground state.", "A non-collinear magnetic order, of which none was calculated, may be lower.", "In our tests on oxides of divalent Mn or Ni, the gap in r²SCAN with a U was mostly too narrow, by up to 1.8 eV.", "r²SCAN+U can choose the wrong magnetic order, or give one to a crystal that really has none."], "structure": {"cell": {"a": 3.013, "c": 81.915}, "sites": [["Mg", "6c", 0, 0, 0.1814], ["Mg", "6c", 0, 0, 0.2728], ["Mg", "6c", 0, 0, 0.3643], ["Mg", "6c", 0, 0, 0.4557], ["Mn", "3a", 0, 0, 0], ["Mn", "6c", 0, 0, 0.0914], ["O", "3b", 0, 0, 0.5], ["O", "6c", 0, 0, 0.0457], ["O", "6c", 0, 0, 0.1372], ["O", "6c", 0, 0, 0.2254], ["O", "6c", 0, 0, 0.3168], ["O", "6c", 0, 0, 0.4083]], "relaxed_in": "r²SCAN+U (U = 1.7 eV on Mn)", "starting_structure": "a calculated one from the Materials Project"}, "ground_state": {"method": "r²SCAN+U", "program": "dft", "energy_above_hull_meV_per_atom": 14, "magnetic_order": "antiferromagnetic"}, "notes_on_the_results": {"notes": ["The anisotropy is not settled, since the spins' response to spin–orbit coupling comes out unstable. An unstable response may be the method's fault, or the calculated collinear order may be no minimum."]}, "run_times": {"this_calculation": ["r²SCAN single point with force-theorem magnetic anisotropy, stopped by an error, 3 runs (44 atoms, 64 k-points, spin-polarised): 97 s to 3.2 min each on 16 vCPUs (AMD EPYC), summing to 6.7 min."]}}